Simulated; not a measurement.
{"formula": "LiNd2Si2", "space_group": "P4/mbm", "property": "orbital make-up of the electronic states", "method": {"name": "r²SCAN, with Löwdin's projections of the states", "program": "our DFT code", "known_error": "In our tests on 61 crystals, our DFT code and VASP agreed within 0.05 eV on a centre and 1 point on a share nine times in ten, but another choice of orbitals often changes a share by 10 to 60% of itself, and typically moves a centre by 0.1 eV, or by 0.3 for an early metal's d and 0.7 for a metal's p."}, "notes": ["Our DFT code projects the states on free atoms' orbitals, made orthogonal by Löwdin's method, and our own script averages over energy, so counts and shares are approximate.", "A shell's centre is the mean energy of the middle 80% of its filled states, over all its element's atoms, and its marks are the means around their 10% and 90% points. Its count includes its share of the bonds, so a formally empty shell has one too.", "Energies are from the Fermi level, and states are counted down to −17 eV. A shell may have gaps between its marks, so its centre is a mean and needn't be a level. Weight in a distant band can pull a mark far out, and the centre too.", "Densities of states are of both spins, and are converged to about 5%, except beside narrow peaks and in dips. Those at the Fermi level are averaged over about 0.1 eV, so beside a steep edge they take in its tail.", "The rest of the states lies in shells that aren't named, such as most elements' outer s, or in no orbital, as between the atoms. Most metals' empty p shells aren't projected on, so their neighbours' counts and shares take in part of that weight.", "The d shell of Nd is wide enough to take in part of the neighbours' states, so its weight in the filled states and at the Fermi level can be too high.", "The remaining notes are on the crystal's structure and ground state.", "Nd is calculated as trivalent, with its 4f electrons held in the core, so their moment and levels are left out. Its PAW file is pslibrary's, regenerated with an added f projector that was set by agreement with VASP."], "values": {"filled_shells": {"Nd 5d": {"electrons_per_atom": 2.2, "centre_eV": -1.87, "lower_mark_eV": -6.0, "upper_mark_eV": -0.4}, "Si 3p": {"electrons_per_atom": 3.1, "centre_eV": -2.06, "lower_mark_eV": -4.4, "upper_mark_eV": -0.7}}, "states_at_the_fermi_level_per_eV_per_atom": 0.48, "mean_states_per_eV_per_atom_in_ranges_from_the_fermi_level": {"−1.5 to 0 eV": 0.59, "−0.3 to 0 eV": 0.34, "0 to 0.3 eV": 0.55, "0 to 1.5 eV": 0.45}, "shares_at_the_fermi_level_percent": {"Nd 5d": 65, "Si 3p": 19, "the rest": 15}, "states_at_the_fermi_level_per_eV_per_atom_of_its_element": {"Nd 5d": 0.78, "Si 3p": 0.23}}, "structure": {"cell": {"a": 7.501, "c": 4.251}, "sites": [["Li", "2a", 0, 0, 0], ["Nd", "4h", 0.1805, 0.6805, 0.5], ["Si", "4g", 0.3868, 0.8868, 0]], "relaxed_in": "r²SCAN", "starting_structure": "a calculated one from the Materials Project"}, "ground_state": {"method": "r²SCAN", "program": "our DFT code", "energy_above_hull_meV_per_atom": 40, "magnetic_order_without_4f_moments": "ferromagnetic", "kind_of_order_is_decided_in_this_method": false}, "notes_on_the_results": {"notes": ["Within 1.5 eV of the Fermi level the density of states, per eV and atom and averaged over about 0.1 eV, is highest (0.84) at the lower end of that range. Within 1.5 eV of the Fermi level it is lowest (0.26) at +0.85 eV.", "The remaining notes are on the crystal's structure and ground state.", "The magnetic order is undecided, since no order with opposed spins was tried. DFT often gives a metal weak moments, outside its 4f shells, that the real one lacks, so this one's may not be real."]}, "run_times": {"this_property": ["Our DFT code, r²SCAN single point with density of states, 2 runs (10 atoms, 200 k-points, 1,296-point k-mesh for the density of states, spin-polarised): 32 to 37 s each on 16 vCPUs (AMD EPYC)."]}}